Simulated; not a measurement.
{"formula": "YIn2PuSe4", "space_group": "P2/m", "property": "Bader charges", "method": {"name": "r²SCAN+rVV10, with Bader's analysis of the density", "program": "our DFT code", "known_error": "In our tests on over 100 crystals, our DFT code's and VASP's mean charges of an element differed by 0.01 e in the median, and by about 0.3 e at most, in perchlorates, where our DFT code's match a calculation with all the electrons."}, "notes": ["A Bader charge is not an oxidation state: in a salt it's usually smaller, and in an alloy it also counts how the atoms share the space.", "Our own script averages the atoms' charges, and gives any maximum of the density on a bond between two like atoms of a non-metal or metalloid to those atoms.", "The values leave out spin–orbit coupling.", "The remaining notes are on the crystal's structure and ground state.", "A partly filled 5f shell has several states in r²SCAN, and a calculation can end in one that is up to 0.1 eV per atom above the lowest, with another gap and another ranking of the magnetic orders.", "r²SCAN puts the filled 5f levels of plutonium too high and the empty ones too low, so the real gap may be much wider than r²SCAN's.", "r²SCAN+rVV10 can choose the wrong magnetic order, or give one to a crystal that really has none."], "caution": "The crystal's structure or ground state is in some doubt; see the notes after the results.", "values": {"mean_charges_e": {"Y": 1.93, "In": 0.64, "Pu": 1.69, "Se": -1.22}, "mean_basin_volumes_Å3": {"Y": 15.4, "In": 29.0, "Pu": 21.6, "Se": 33.6}}, "structure": {"cell": {"a": 7.247, "b": 4.149, "c": 7.989, "beta": 107.31}, "sites": [["Y", "1a", 0, 0, 0], ["In", "1f", 0, 0.5, 0.5], ["In", "1g", 0.5, 0, 0.5], ["Pu", "1e", 0.5, 0.5, 0], ["Se", "2m", 0.2569, 0, 0.7874], ["Se", "2n", 0.2313, 0.5, 0.2105]], "relaxed_in": "r²SCAN+rVV10", "starting_structure": "a calculated one from the Alexandria database"}, "ground_state": {"method": "r²SCAN+rVV10", "program": "our DFT code", "energy_above_hull_meV_per_atom": 61, "magnetic_order": "antiferromagnetic"}, "notes_on_the_results": {"notes": ["The remaining notes are on the crystal's structure and ground state.", "The ground state's moments on plutonium are the spins alone, without the orbital moments that spin–orbit coupling brings. The real moments on plutonium, and their order, may be quite different, or they may vanish."]}, "run_times": {"this_property": ["Our DFT code, r²SCAN+rVV10 single point with Bader charges (16 atoms, 84 k-points, spin-polarised): 1.9 min on 16 vCPUs (Intel Xeon)."]}}